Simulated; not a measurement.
{"formula": "FrBiS2", "space_group": "R-3m", "property": "electric field gradients and quadrupole couplings", "method": {"name": "r²SCAN+rVV10", "program": "dft", "known_error": "In our tests on 74 crystals, 83 quadrupole couplings of various elements lay typically 10% from the measured ones, and within 25% four times in five, though small ones can be far off."}, "notes": ["The gradients are for atoms at rest. Vzz is the tensor's principal value of largest size. A coupling is the size of eQVzz/h, for the isotope's tabulated quadrupole moment Q (Stone, IAEA, INDC(NDS)-0833, 2021, and for Bi arXiv:2503.19488). The gradients are calculated with harder PAW data than usual, which can change the gradients at elements other than Bi by about a tenth.", "Spin–orbit coupling is left out, which can move the gradients at and beside Bi. In our tests it moved some heavy elements' by next to nothing, and Bi's in Bi₂Se₃ by over half.", "The remaining notes are on the crystal's structure and ground state.", "Nearly all the compounds of Fr from which the hull is built are copies of like elements' compounds, so a missing competing phase is likelier than usual.", "Without spin–orbit coupling, the gap in r²SCAN+rVV10 of a compound of Pb, Bi or Po can be far wider than the real one, as it is in PbTe and Bi₂Te₃.", "With spin–orbit coupling a gap in r²SCAN+rVV10 is usually too narrow, so it needn't be nearer the real one than the gap without."], "values": {"sites": {"Fr": {"Vzz_1e21_V_per_m2": -39.2, "asymmetry": 0.0}, "Bi": {"Vzz_1e21_V_per_m2": 2.98, "asymmetry": 0.0, "Vzz_axis": "along c", "isotope": "209Bi", "quadrupole_coupling_size_MHz": 30.4, "highest_NQR_line_MHz": 5.06}, "S": {"Vzz_1e21_V_per_m2": -1.72, "asymmetry": 0.0, "isotope": "33S", "quadrupole_coupling_size_MHz": 2.89, "highest_NQR_line_MHz": 1.44}}}, "structure": {"cell": {"a": 4.17, "c": 24.609}, "sites": [["Fr", "3a", 0, 0, 0], ["Bi", "3b", 0, 0, 0.5], ["S", "6c", 0, 0, 0.2293]], "relaxed_in": "r²SCAN+rVV10", "starting_structure": "a guess, made by putting other elements into another crystal's structure, with its cell estimated from like compounds, by learned potentials and a fit to DFT's volumes"}, "ground_state": {"method": "r²SCAN+rVV10", "program": "dft", "energy_above_hull_meV_per_atom": 0, "magnetic_order": "none"}, "notes_on_the_results": {"notes": ["By Löwdin's projections, Bi's p orbital along the axis of Vzz holds 0.71 electrons, and the two across it 0.71 each on average. These counts move charge from anions to cations, so they compare only between sites with like neighbours, and to about 0.03 electron. In our tests an imbalance of under 0.2 electron followed the gradient poorly."]}, "run_times": {"this_property": ["r²SCAN+rVV10 single point with electric field gradients (4 atoms, 392 k-points, 800 eV cutoff): 30 s on 4 vCPUs (Intel Xeon).", "r²SCAN+rVV10 single point (4 atoms, 392 k-points): 19 s on 4 vCPUs (Intel Xeon).", "Together these used 3.3 vCPU-minutes."]}}